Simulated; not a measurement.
{"formula": "La2IrZn2", "space_group": "C2/m", "property": "plasma frequency and Fermi velocity", "method": {"name": "r²SCAN", "program": "The DFT code and BoltzTraP2 26.3.1", "known_error": "In our tests on 28 metals, its plasma frequencies missed the measured ones by 13% in the median and were mostly too high, most of all in the magnets Fe and FeSn, at 1.7 and 2.6 times the measured."}, "notes": ["BoltzTraP2 interpolated the bands from 713 irreducible k-points. The sums over the Fermi surface are at 300 K, without spin–orbit coupling. The plasma frequency is Drude's, unscreened. All electrons are taken to have one mean free path λ, which isn't calculated. Correlations that make electrons heavier are left out."], "structure": {"cell": {"a": 11.48, "b": 4.003, "c": 12.065, "beta": 117.8}, "sites": [["La", "4i", 0.0771, 0, 0.3615], ["La", "4i", 0.2095, 0, 0.1211], ["Ir", "4i", 0.273, 0, 0.6957], ["Zn", "4i", 0.3818, 0, 0.4142], ["Zn", "4i", 0.4916, 0, 0.1132]], "relaxed_in": "r²SCAN", "starting_structure": "a calculated one from the Alexandria database"}, "values": {"plasma_frequency_eV": 3.04, "rms_fermi_velocity_1e5_m_per_s": 3.54, "resistivity_times_mean_free_path_1e-16_ohm_m2": 20.2, "lowest_plasma_frequency_eV": 2.57, "highest_plasma_frequency_eV": 3.37, "resistivity_times_mean_free_path_along_best_axis_1e-16_ohm_m2": 17.5, "resistivity_times_mean_free_path_along_worst_axis_1e-16_ohm_m2": 27.5}, "ground_state": {"method": "r²SCAN", "program": "dft", "energy_above_hull_meV_per_atom": 12, "magnetic_order": "none"}, "notes_on_the_results": {"notes": ["The plasma frequency is 3.37 eV along b, 3.13 at 2° from [10−1] and 2.57 along [101], with a root mean square of 3.04. On their own k-mesh, these sums have 0.69 states per eV and atom at the Fermi level.", "The resistivity times λ is 17.5 × 10⁻¹⁶ Ω m² along b, 18.1 along [10−1] and 27.5 at 3° from [101], with a harmonic mean of 20.2."]}, "run_times": {"this_property": ["r²SCAN single point with band energies, 5 runs (10 atoms, 200 k-points): from 12 s (bands at 96 k-points) to 36 s (bands at 713 k-points) on 16 vCPUs (AMD EPYC), summing to 2.2 min.", "BoltzTraP2, band interpolation and Boltzmann transport, 3 runs (10 atoms, 7 bands): from 3 s (96 irreducible k-points) to 6 s (713 irreducible k-points) on 4 vCPUs (AMD EPYC), summing to 12 s.", "Together these used 35 vCPU-minutes."]}}